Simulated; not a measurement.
{"formula": "Y2Cu3Zn", "space_group": "Fmmm", "property": "electric field gradients and quadrupole couplings", "method": {"name": "r²SCAN", "program": "dft", "known_error": "In our tests on 74 crystals, 83 quadrupole couplings of various elements lay typically 10% from the measured ones, and within 25% four times in five, though small ones can be far off."}, "notes": ["The gradients are for atoms at rest. Vzz is the tensor's principal value of largest size. A coupling is the size of eQVzz/h, for the isotope's tabulated quadrupole moment Q (Stone, IAEA, INDC(NDS)-0833, 2021). A site's number counts its element's sites in the structure's order."], "caution": "Some of these results are doubtful; see the notes after them.", "structure": {"cell": {"a": 7.234, "b": 8.473, "c": 14.653}, "sites": [["Y", "8f", 0.25, 0.25, 0.25], ["Y", "8g", 0.2454, 0, 0], ["Cu", "8i", 0, 0, 0.1659], ["Cu", "16m", 0, 0.2497, 0.0832], ["Zn", "8i", 0, 0, 0.3336]], "relaxed_in": "r²SCAN", "starting_structure": "a calculated one from the Alexandria database"}, "values": {"sites": {"Y1": {"Vzz_1e21_V_per_m2": -4.08, "asymmetry": 0.09}, "Y2": {"Vzz_1e21_V_per_m2": -4.5, "asymmetry": 0.09}, "Cu1": {"Vzz_1e21_V_per_m2": 5.6, "asymmetry": 0.07, "Vzz_axis": "along a", "isotope": "63Cu", "quadrupole_coupling_size_MHz": 29.8, "highest_NQR_line_MHz": 14.9}, "Cu2": {"Vzz_1e21_V_per_m2": 6.39, "asymmetry": 0.02, "Vzz_axis": "along a", "isotope": "63Cu", "quadrupole_coupling_size_MHz": 34.0, "highest_NQR_line_MHz": 17.0}, "Zn": {"Vzz_1e21_V_per_m2": 8.14, "asymmetry": 0.09, "isotope": "67Zn", "quadrupole_coupling_size_MHz": 24.0, "highest_NQR_line_MHz": 7.19}}}, "ground_state": {"method": "r²SCAN", "program": "dft", "energy_above_hull_meV_per_atom": 23, "magnetic_order": "none"}, "notes_on_the_results": {"notes": ["By Löwdin's projections, Cu1's d orbitals hold 9.73 electrons, and dxy + dx²−y² − (dxz + dyz)/2 − dz² is −0.01, with z along the axis of Vzz; Cu2's d orbitals hold 9.74 electrons, and dxy + dx²−y² − (dxz + dyz)/2 − dz² is −0.01, with z along the axis of Vzz. These counts move charge from anions to cations, so they compare only between sites with like neighbours, and to about 0.03 electron. A positive imbalance makes Vzz more positive, but uneven p orbitals, which aren't counted, often outweigh it.", "At Y1, Y2 and Zn, a coarser mesh of k-points may change the gradient by up to a quarter, or by 0.04 × 10²¹ V/m² where it is small.", "The remaining notes are on the crystal's structure and ground state.", "Another structure of this formula, one from Alexandria in space group Cm, lies 16 meV per atom below the crystal."]}, "run_times": {"this_property": ["r²SCAN single point with electric field gradients (12 atoms, 972 k-points): 30 s on 16 vCPUs (AMD EPYC).", "r²SCAN single point with electric field gradients (12 atoms, 384 k-points): 57 s on 4 vCPUs (Intel Xeon).", "r²SCAN single point (12 atoms, 384 k-points): 81 s on 4 vCPUs (Intel Xeon).", "Together these used 17 vCPU-minutes."]}}